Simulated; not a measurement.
{"formula": "Tl2SrMnCl6", "space_group": "R-3", "property": "band gap", "method": {"name": "HSE06, without phonons or spin–orbit coupling, but for the values that name the coupling", "program": "dft", "known_error": "In our tests on 44 magnetic insulators of 3d metals, HSE06 missed the measured gap, mostly an edge of absorption, by 0.7 eV on average, and was usually too wide."}, "notes": ["Whether the gap is direct is judged in the zone of the magnetic cell, which is twice as large as the crystal's primitive cell and folds its bands.", "Excitations within a partly filled d shell can absorb light far below this gap.", "That is with the moments along c, and is only an estimate, since a magnet's band edges may be other states in the two methods.", "The remaining notes are on the crystal's structure and ground state.", "r²SCAN+U+rVV10 can choose the wrong magnetic order, or give one to a crystal that really has none."], "values": {"band_gap_eV": 5.01, "gap_type": "indirect", "least_direct_gap_eV": 5.09, "band_gap_with_spin_orbit_eV": 4.73, "sizes_of_the_largest_moments_within_atomic_spheres_μB": {"Mn": 4.49}}, "structure": {"cell": {"a": 7.548, "c": 17.329}, "sites": [["Tl", "6c", 0, 0, 0.2658], ["Sr", "3a", 0, 0, 0], ["Mn", "3b", 0, 0, 0.5], ["Cl", "18f", 0.0299, 0.4347, 0.25]], "relaxed_in": "r²SCAN+U+rVV10 (U = 1.7 eV on Mn)", "starting_structure": "a calculated one from the Alexandria database"}, "ground_state": {"method": "r²SCAN+U+rVV10", "program": "dft", "energy_above_hull_meV_per_atom": 46, "band_gap_eV": 4.26, "band_gap_with_spin_orbit_eV": 3.98, "magnetic_order": "antiferromagnetic"}, "notes_on_the_results": {"notes": ["The gap with spin–orbit coupling is HSE06's, less the 0.28 eV that the coupling takes from the gap in r²SCAN+U+rVV10 on this structure.", "The remaining notes are on the crystal's structure and ground state.", "The spins lie 7.2 Å or more apart and hardly couple, so they would be paramagnetic at all but the lowest temperatures."]}, "run_times": {"this_property": ["HSE06 single point with band energies (20 atoms, 16 k-points, bands at 2 k-points, spin-polarised): 1.8 min on 16 vCPUs (Intel Xeon)."]}}